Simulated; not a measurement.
{"formula": "MnFe2Ir", "space_group": "P4/mmm", "property": "optical response and colour of a metal", "method": {"name": "r²SCAN", "program": "dft", "known_error": "In our tests on 21 metals, its reflectance near 633 nm missed the measured one by 4 percentage points in the median, but by 19 to 28 in copper, TiN and AuAl₂, and in an earlier test by 38 in VN."}, "notes": ["The spectrum is that of independent particles, without local fields or spin–orbit coupling. The free electrons' damping isn't calculated, but taken as 0.1 eV. The transitions between bands are smeared by 0.1 eV, and their lifetimes, which would smooth peaks and dips, are left out.", "A reflectance is a flat surface's at normal incidence, and the colour is that of its mirror reflection in daylight. They and ε are means over polarisations. The film is free-standing and has that mean ε, and the sunlight is AM1.5G. The sphere is far smaller than the wavelength, and a value for a range is a mean over photon energy.", "These are the figures of the magnetic order that is given, and can change much with that order. The plasma energy and colour can be far off if the moments are false.", "The lowest plasmon is taken as the first energy at which ε₁ rises through zero with an ε₂ under 2, or under 5 if that zero is sharp. The strongest peak of energy loss can lie far higher. Over 8 eV ε₁ often grazes zero, so the plasmon can be many eV wide, and another zero could have counted. Its energy hasn't been tested against measurement.", "The remaining notes are on the crystal's structure and ground state.", "r²SCAN puts the magnetic metals Cr, Fe and Co too low in energy beside many of their compounds, so one that has been made can seem unstable, most of all where that element is among its competing phases.", "r²SCAN can give a metal moments that are too large, or that the real one lacks, and can choose the wrong order."], "structure": {"cell": {"a": 3.653, "c": 3.851}, "sites": [["Mn", "1a", 0, 0, 0], ["Fe", "2e", 0, 0.5, 0.5], ["Ir", "1c", 0.5, 0.5, 0]], "relaxed_in": "r²SCAN", "starting_structure": "a calculated one from the Alexandria database"}, "values": {"unscreened_plasma_energy_of_free_electrons_eV": 3.91, "least_unscreened_plasma_energy_over_polarisations_eV": 3.66, "polarisation_of_plasmon_and_onset": "none, as they are those of the mean ε", "lowest_plasmon_eV": 22.75, "interband_onset_eV": null, "reflectance_percent": {"450 nm": 66, "550 nm": 66, "633 nm": 66, "650 nm": 65}, "permittivity_at_633_nm": {"ε1": 5.3, "ε2": 51}, "interband_ε2": {"0.5 eV": 25, "0.75 eV": 33, "1 eV": 37, "1.25 eV": 36, "1.5 eV": 39, "2 eV": 49, "3 eV": 20, "5 eV": 7.8}, "colour_CIELAB": {"L*": 85, "a*": 0, "b*": 0, "C*": 1}, "sunlight_absorbed_by_an_opaque_piece_percent": 37, "daylight_through_a_10_nm_film_percent": 9, "width_of_hyperbolic_range_eV": 0.0, "absorption_of_a_small_sphere_in_water_um2_per_um3": {"400 to 700 nm": 8.1, "700 to 1350 nm": 2.6}, "mean_interband_ε2_from_800_to_2500_nm": 34}, "ground_state": {"method": "r²SCAN", "program": "dft", "energy_above_hull_meV_per_atom": 51, "magnetic_order": "ferrimagnetic"}, "notes_on_the_results": {"notes": ["The free electrons' plasma energy is 3.91 eV (4.0 across c and 3.7 along c). The mean ε₁ first rises through zero at 0.57 eV, but with an ε₂ of 33 that is too damped to count as a plasmon. The lowest zero that is sharp, or has little loss, is the plasmon at 22.75 eV.", "Up to 8 eV, the mean ε₂ of the transitions between bands has a local peak of 50 at 1.9 eV. It is already over 1 at 0.3 eV, the lowest energy that is looked at, so no onset is given. A clear window, in which it stays under 1 just above the plasmon, is looked for only where the plasmon lies under 5 eV.", "The absorption of a small sphere of it in water has no strong, clear peak between 0.5 and 5 eV, but rises to 67 μm² per μm³ by 5 eV. The sphere's plasmon needs ε₁ near −3.5 and a small ε₂."]}, "run_times": {"this_property": ["r²SCAN single point with independent-particle optics (4 atoms, 3,888 k-points, 972-point k-mesh for the optics, 72 bands, k·p interpolation between the k-points, spin-polarised): 85 s on 4 vCPUs (AMD EPYC)."]}}